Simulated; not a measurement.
{"formula": "ZnO", "space_group": "P6_3/mmc", "property": "band gap", "method": {"name": "HSE06, without phonons or spin–orbit coupling, but for the values that name the coupling", "program": "dft", "known_error": "In our tests on 31 oxides and halides of Zn, Cd, Ga, In, Ge, Sn or Sb, HSE06's gap was nearly always narrower than the measured one, by 0.55 eV on average."}, "caution": "The crystal's structure or ground state is in some doubt; see the notes after the results.", "values": {"band_gap_eV": 2.73, "gap_type": "indirect", "valence_top_at": "H", "conduction_bottom_at": "Γ", "least_direct_gap_eV": 2.8, "least_direct_gap_at": "Γ", "band_gap_with_spin_orbit_eV": 2.72}, "measured": ["Measured on ZnO (phase not stated): band gap 3.35 eV (bulk literature value).", "Measured on ZnO (P63mc): band gap 3.2 eV (300 K).", "Measured on ZnO (hexagonal): band gap 3.3 eV (4 K, direct).", "Measured on ZnO (hexagonal, P63mc): band gap 3.3 eV.", "Measured on ZnO (wurtzite, P63mc): band gap 3.37 eV."], "structure": {"cell": {"a": 3.417, "c": 4.477}, "sites": [["Zn", "2c", "1/3", "2/3", 0.25], ["O", "2d", "1/3", "2/3", 0.75]], "relaxed_in": "r²SCAN", "starting_structure": "a calculated one from the Open Quantum Materials Database"}, "ground_state": {"method": "r²SCAN", "program": "dft", "energy_above_hull_meV_per_atom": 59, "band_gap_eV": 1.49, "magnetic_order": "none"}, "notes_on_the_results": {"notes": ["The gap with spin–orbit coupling is HSE06's, less the 0.01 eV that the coupling takes from the gap in r²SCAN on this structure.", "In r²SCAN the coupling makes the gap direct.", "The remaining notes are on the crystal's structure and ground state.", "The crystal lies 59 meV per atom above another structure of this formula, a measured one (COD 2300450) in space group P6_3mc."]}, "run_times": {"this_property": ["HSE06 single point with band energies (4 atoms, 384 k-points, bands at 1 k-point): 8 s on 16 vCPUs (Intel Xeon).", "r²SCAN+SOC single point with band energies (4 atoms, 245 k-points, with a search for the band edges over many further k-points): 9 s on 4 vCPUs (Intel Xeon).", "Together these used 2.7 vCPU-minutes.", "Of these, the runs added for a study of the band edges with spin–orbit coupling (methods run: r²SCAN+SOC) used 36 vCPU-seconds.", "A calculation may also rest on runs that weren't added for it."]}}